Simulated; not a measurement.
{"case": "P in place of Ge or Si at the interface of CoSi₂(001) on Si₀.₅Ge₀.₅(001)", "method": "The results below are calculated by density functional theory, and not measured. Each follows the name of its functional. The learned potential PET-MAD relaxed 293 starting structures. From its lowest and displacements of the best, r²SCAN in our DFT code (PAW, 500 eV, Gaussian smearing of 0.1 eV) relaxed 24 to 0.02 eV/Å on a shifted 3×3 k-mesh, and gave the listed sites' values on 5×5. The slab has a dipole correction. Its two ends are held, at the distance that PET-MAD's relaxation or else the clean cell gave, unless r²SCAN's stress across it was over 0.3 GPa and so reset that. HSE06, also in our DFT code, ran on the whole cell at r²SCAN's structures. Its value is its difference from r²SCAN on 3×3, added to r²SCAN's. Taking that on 2×2 instead moves the energies and shifts that are given by up to 0.06 eV. For 4 of HSE06's sites our DFT code warned that a state with a gap or unpaired electrons might lie lower, which wasn't pursued. Band edges are the bulk crystal's in the same functional, placed in the cell by the potential at its atoms. For the lower density, only each region's lowest site, and any undistorted rival of a distorted one, were relaxed again by r²SCAN in a wider cell, with spin where they had it and values on 3×3. The meshes leave a change of under about 0.03 eV between the densities unresolved. A site has spin only where a moment is given. Nothing has spin–orbit coupling.", "check_against_measurements": "This method failed its check against measurements: r²SCAN missed 14 segregation and partition energies at silicides and germanides by 0.46 eV (root mean square), against 0.28 eV for guessing zero, though nearly all of those rest on one study each and about half weren't at equilibrium. Its shifts at the lowest site missed 22 measured changes in the effective barrier, mostly at unknown densities of dopant, by 0.26 eV, against 0.29 eV for guessing no change, and had the right sign for only 11 of the 15 that were 0.1 eV or more. No measurement tested the segregation energy from the semiconductor's interior, which site is lowest, the barriers themselves, or any value in HSE06 or at the lower density.", "numerical_checks": "In 24 cases at contacts, r²SCAN single points in VASP came within 0.08 eV of our DFT code's for one segregation energy each and any shift, and a finer k-mesh moved those by up to 0.04 eV. A longer search found no lower site for that energy but for a form of Se in Si that only a dense sheet can take. A slab thinner by a fifth moved four dopants' energies at one contact by up to 0.07 eV from the semiconductor's interior and 0.13 eV from the metal's.", "limits": "This is one ordered interface at 0 K, with one dopant atom in each cell. It has no steps, dislocations, vacancies, clusters or second phases, which can dominate a real sample, and nothing tests whether so much of the dopant would dissolve.", "interface": "Calculated figures here are r²SCAN's, unless another method is named. CoSi₂ (fluorite type, space group Fm-3m, with a = 5.32 Å before straining) is laid with its (001) face on Si₀.₅Ge₀.₅(001), and its [1 0 0] direction along the semiconductor's [1 0 0]. The semiconductor has r²SCAN's own lattice, and the contact is strained to fit it, by +4.4% both along that direction and across it. That leaves it under a mean tension of 6.9 GPa, which a relaxed film lacks. That stress lowers a dopant's energy inside the contact by about 0.21 eV for each 5 Å³ that it adds, and does the opposite for one that shrinks the crystal. The SiGe is an ordered stand-in for the random alloy, in which every atom has two Si and two Ge neighbours. The Si₀.₅Ge₀.₅ ends in a plane of 2 Si and 2 Ge. The next plane has 2 Si, and the one over it 8 Si. At the interface, 2 Si lie off the contact's own sites, and are counted with it. The bonds from the semiconductor to the contact, up to 1.2 times the sum of the covalent radii, are 4 Si–Si of 2.29 to 2.39 Å and 4 Ge–Si of 2.34 to 2.42 Å. The slab has 29 Å of the semiconductor under 14 Å of the contact. The contact's far face is held on the strained crystal's sites, and is bare. Hydrogen closes every bond of the semiconductor's far face. The learned potential PET-MAD searched over where each crystal ends and how the two lie, with single atoms of Co and Si added or removed, and r²SCAN relaxed 10 of its lowest structures. The lowest of those was taken. Short anneals with that potential then found no lower arrangement of the same atoms. The search may have missed a lower structure, and kept only abrupt ones, so any mixing or further reaction of the two crystals is left out. The structure wasn't compared with a measured one.", "definitions": "The segregation energy is that of the cell with P on the lowest site found at the interface, less that with it on the lowest found in one side's interior, both in place of Ge or Si. It is negative where the dopant prefers the interface, which reaches from about 3.9 Å under the boundary to 3.8 Å over it. The boundary is the height at which Si₀.₅Ge₀.₅, below, meets CoSi₂. The energies in sites count from that lowest site at the interface. Every cell is neutral and has one dopant, so in an interior too the dopants form a sheet. Its carriers can pass to the other side, 1 to 2 nm away, so that reference isn't a bulk crystal's at a set Fermi level. The shift is the doped cell's barrier for electrons less the clean cell's, from the electrostatic potential at the deep atoms of each side, so that it includes any band bending in the first 1 to 2 nm. The barrier for holes changes by as much the other way. A barrier lies between the Fermi level and a band edge of bulk Si₀.₅Ge₀.₅, and is negative where the Fermi level is in that band. P was also tried in place of Co or as an interstitial, with DFT only where the potential put that near the lowest. Sites that replace different atoms are compared at the chemical potentials that the crystals Si, Ge and CoSi₂ set.", "warnings": ["In r²SCAN the fit leaves CoSi₂ under a mean tension of 6.9 GPa, which can move a misfitting dopant's energy there by tenths of an eV from a relaxed film's.", "Some of these results are doubtful; see the notes after them."], "dopant_density_in_1e14_per_cm2": 1.62, "segregation_energy_eV": {"from the interior of Si₀.₅Ge₀.₅": {"r2SCAN": -1.1, "HSE06": -1.23}, "from the interior of CoSi₂": {"r2SCAN": -0.6, "HSE06": -0.47}}, "electron_barrier_shift_eV": {"r2SCAN": -0.23, "HSE06": -0.31}, "lowest_site_at_the_interface": {"relaxed_in": "r2SCAN", "place": "the first atomic layer of CoSi₂", "sort": "in place of Si", "height_over_the_boundary_A": 0.5, "neighbours": "3 Si at 2.23 to 2.35 Å and 1 Ge at 2.31 Å", "replaces_atom": 101}, "partition_energy_eV": {"inside CoSi₂ less inside Si₀.₅Ge₀.₅": {"r2SCAN": -0.5, "HSE06": -0.76}}, "barriers_eV": {"r2SCAN": {"clean": {"for electrons": 0.4, "for holes": 0.2}, "doped": {"for electrons": 0.17, "for holes": 0.43}}, "HSE06": {"clean": {"for electrons": 0.59, "for holes": 0.34}, "doped": {"for electrons": 0.28, "for holes": 0.65}}}, "at_a_lower_density_in_r2SCAN": {"dopant_density_in_1e14_per_cm2": 0.81, "segregation_energy_eV": {"from the interior of Si₀.₅Ge₀.₅": -1.09, "from the interior of CoSi₂": -0.63}, "electron_barrier_shift_eV": -0.12, "neighbours_at_the_interface": "3 Si at 2.24 to 2.35 Å and 1 Ge at 2.31 Å"}, "sites": [{"relaxed_in": "r2SCAN", "place": "the interior of Si₀.₅Ge₀.₅", "sort": "in place of Si", "height_over_the_boundary_A": -15.7, "neighbours": "2 Si at 2.36 Å and 2 Ge at 2.44 Å", "replaces_atom": 44, "counts_as_the_interface": false, "energy_eV": {"r2SCAN": 1.19}, "raises_the_upper_ends_levels_against_the_lowers_by_eV": {"r2SCAN": 0.55}}, {"relaxed_in": "r2SCAN", "place": "the interior of Si₀.₅Ge₀.₅", "sort": "in place of Ge", "height_over_the_boundary_A": -15.7, "neighbours": "2 Si at 2.36 Å and 2 Ge at 2.44 Å", "replaces_atom": 46, "counts_as_the_interface": false, "energy_eV": {"r2SCAN": 1.1, "HSE06": 1.23}, "raises_the_upper_ends_levels_against_the_lowers_by_eV": {"r2SCAN": 0.54}}, {"relaxed_in": "r2SCAN", "place": "the seventh atomic layer of Si₀.₅Ge₀.₅", "sort": "in place of Ge", "height_over_the_boundary_A": -8.8, "neighbours": "2 Si at 2.35 to 2.36 Å and 2 Ge at 2.44 Å", "replaces_atom": 56, "counts_as_the_interface": false, "energy_eV": {"r2SCAN": 1.05}, "raises_the_upper_ends_levels_against_the_lowers_by_eV": {"r2SCAN": 0.47}}, {"relaxed_in": "r2SCAN", "place": "the third atomic layer of Si₀.₅Ge₀.₅", "sort": "in place of Si", "height_over_the_boundary_A": -3.2, "neighbours": "2 Si at 2.33 to 2.37 Å and 2 Ge at 2.44 to 2.45 Å", "replaces_atom": 79, "counts_as_the_interface": true, "energy_eV": {"r2SCAN": 0.82, "HSE06": 0.87}, "electron_barrier_shift_eV": {"r2SCAN": -0.46, "HSE06": -0.63}}, {"relaxed_in": "r2SCAN", "place": "the first atomic layer of Si₀.₅Ge₀.₅", "sort": "in place of Ge", "height_over_the_boundary_A": -0.4, "neighbours": "3 Si at 2.24 to 2.43 Å and 1 Ge at 2.41 Å", "replaces_atom": 84, "counts_as_the_interface": true, "energy_eV": {"r2SCAN": 0.26}, "electron_barrier_shift_eV": {"r2SCAN": -0.36}}, {"relaxed_in": "r2SCAN", "place": "the first atomic layer of Si₀.₅Ge₀.₅", "sort": "in place of Si", "height_over_the_boundary_A": -0.4, "neighbours": "3 Si at 2.24 to 2.44 Å and 1 Ge at 2.41 Å", "replaces_atom": 83, "counts_as_the_interface": true, "energy_eV": {"r2SCAN": 0.33}, "electron_barrier_shift_eV": {"r2SCAN": -0.38}}, {"relaxed_in": "r2SCAN", "place": "the first atomic layer of CoSi₂", "sort": "in place of Si", "height_over_the_boundary_A": 0.5, "neighbours": "3 Si at 2.23 to 2.35 Å and 1 Ge at 2.31 Å", "replaces_atom": 101, "counts_as_the_interface": true, "energy_eV": {"r2SCAN": 0.0, "HSE06": 0.0}, "electron_barrier_shift_eV": {"r2SCAN": -0.23, "HSE06": -0.31}}, {"relaxed_in": "r2SCAN", "place": "the second atomic layer of CoSi₂", "sort": "in place of Si", "height_over_the_boundary_A": 2.0, "neighbours": "2 Co at 2.20 Å and 2 Si at 2.33 to 2.45 Å", "replaces_atom": 94, "counts_as_the_interface": true, "energy_eV": {"r2SCAN": 0.47}, "electron_barrier_shift_eV": {"r2SCAN": -0.08}}, {"relaxed_in": "r2SCAN", "place": "the interior of CoSi₂", "sort": "in place of Co", "height_over_the_boundary_A": 8.3, "neighbours": "8 Si at 2.48 to 2.52 Å", "replaces_atom": 131, "counts_as_the_interface": false, "energy_eV": {"r2SCAN": 0.62}}, {"relaxed_in": "r2SCAN", "place": "the interior of CoSi₂", "sort": "in place of Si", "height_over_the_boundary_A": 9.5, "neighbours": "4 Co at 2.27 to 2.28 Å", "replaces_atom": 135, "counts_as_the_interface": false, "energy_eV": {"r2SCAN": 0.6, "HSE06": 0.47}}], "change_in_an_electrons_potential_energy": {"about": "In r²SCAN, with the dopant on that lowest site: the median over the other atoms in slices of 4 Å, against the deep atoms of Si₀.₅Ge₀.₅.", "height_over_the_boundary_A": [-29, -25, -22, -19, -14, -10, -6, -2, 2, 6, 10, 13], "eV": [0.0, 0.0, 0.0, 0.0, 0.0, 0.0, 0.0, 0.0, 0.11, 0.19, 0.23, 0.22]}, "structures": {"about": "Cartesian positions in Å, both relaxed in r²SCAN. The doped one has the lowest site at the interface, and began from PET-MAD's relaxed structure. Atoms count from 1.", "cell": [[5.5488, 5.5488, 0.0], [-5.5488, 5.5488, 0.0], [0.0, 0.0, 58.5218]], "boundary_z": 37.38, "held_atoms": [1, 2, 3, 5, 17, 18, 19, 21, 33, 34, 35, 36, 37, 38, 39, 40, 140, 141, 142, 148, 149, 150, 156, 157, 158, 164, 165, 166], "clean": ["Si -1.168 4.295 7.867", "Ge 1.553 7.168 7.828", "Si -0.082 8.240 9.183", "Si -1.411 6.861 10.554", "Ge -2.792 5.506 9.125", "Ge 1.311 9.671 10.528", "Si 5.502 5.513 11.938", "Si -1.378 9.678 13.321", "Ge -2.764 8.304 11.919", "Ge 1.336 1.368 13.312", "Si -0.050 2.745 14.710", "Si 4.167 6.909 16.096", "Ge 2.784 5.526 14.701", "Ge 1.335 4.140 16.093", "Si -0.050 5.525 17.485", "Ge 2.783 8.302 17.483", "Si -1.167 9.845 7.867", "Ge 1.554 1.619 7.828", "Si -0.081 2.692 9.183", "Si 4.139 6.861 10.554", "Ge 2.757 5.506 9.125", "Ge 1.312 4.122 10.528", "Si -0.046 5.514 11.938", "Si -1.378 4.130 13.321", "Ge 2.785 8.304 11.919", "Ge 1.336 6.917 13.312", "Si -0.050 8.294 14.710", "Si -1.382 6.909 16.096", "Ge -2.765 5.526 14.701", "Ge 1.335 9.689 16.093", "Si 5.499 5.525 17.485", "Ge -2.765 8.302 17.483", "H -0.083 5.286 7.658", "H -1.570 3.881 6.498", "H 1.099 6.715 6.441", "H 2.569 8.284 7.572", "H -1.569 9.432 6.498", "H -0.082 10.836 7.658", "H 2.572 2.734 7.573", "H 1.099 1.168 6.441", "Si -1.381 4.140 18.874", "Ge 1.334 6.916 18.873", "Si -0.050 8.304 20.263", "Si -1.382 6.918 21.651", "Ge -2.766 5.530 20.262", "Ge 1.334 9.693 21.653", "Si 5.498 5.534 23.042", "Si -1.382 9.697 24.431", "Ge -2.765 8.307 23.041", "Ge 1.333 1.373 24.431", "Si -0.049 2.764 25.820", "Si 4.166 6.925 27.204", "Ge 2.780 5.534 25.820", "Ge 1.334 4.151 27.216", "Si -0.056 5.545 28.598", "Ge -2.761 2.760 28.600", "Si -1.381 9.689 18.874", "Ge 1.334 1.367 18.873", "Si -0.050 2.755 20.263", "Si 4.167 6.918 21.652", "Ge 2.783 5.530 20.262", "Ge 1.334 4.145 21.653", "Si -0.051 5.534 23.042", "Si -1.382 4.148 24.431", "Ge 2.784 8.307 23.041", "Ge 1.333 6.922 24.431", "Si -0.049 8.313 25.820", "Si -1.383 6.925 27.204", "Ge -2.768 5.534 25.820", "Ge 1.334 9.699 27.216", "Si 5.493 5.545 28.598", "Ge -2.761 8.309 28.600", "Si -1.382 4.156 29.988", "Ge 1.332 6.929 29.989", "Si -0.039 8.332 31.377", "Si -1.385 6.933 32.724", "Ge -2.782 5.529 31.378", "Ge 1.334 9.704 32.811", "Si 5.463 5.586 34.149", "Si 4.172 4.173 35.545", "Ge -2.724 8.289 34.161", "Ge 1.326 1.393 35.547", "Si 0.040 2.882 36.912", "Ge 2.626 5.392 36.900", "Si -3.279 5.077 39.275", "Si 5.376 5.679 39.401", "Co 1.346 6.929 40.480", "Si 2.763 8.290 41.833", "Si -0.056 8.303 41.805", "Co 1.348 4.157 43.040", "Si 2.729 5.538 44.360", "Si -0.033 5.538 44.366", "Si 0.428 8.790 39.238", "Si -2.690 8.188 39.405", "Co -1.428 4.158 40.479", "Si -0.069 5.572 41.832", "Si -2.796 5.562 41.812", "Co 4.122 6.932 43.100", "Si -0.033 2.777 44.358", "Si 2.729 8.325 44.367", "Si -1.434 6.941 37.823", "Si -1.382 9.705 29.988", "Ge 1.332 1.381 29.989", "Si -0.039 2.783 31.377", "Si -1.385 1.384 32.724", "Ge 2.767 5.529 31.377", "Ge 1.334 4.155 32.811", "Si -0.085 5.586 34.149", "Si -1.376 4.173 35.545", "Ge -2.724 2.740 34.161", "Ge 1.327 6.942 35.547", "Si 0.040 8.430 36.912", "Ge -2.923 5.392 36.900", "Si 2.270 5.076 39.275", "Si -0.173 5.679 39.401", "Co 1.346 1.380 40.480", "Si -2.786 8.290 41.833", "Si -0.056 2.754 41.805", "Co 1.348 9.706 43.040", "Si -2.820 5.538 44.360", "Si 5.515 5.538 44.366", "Si 0.428 3.241 39.238", "Si 2.859 8.188 39.405", "Co 4.121 4.158 40.479", "Si 5.480 5.572 41.832", "Si 2.753 5.562 41.812", "Co -1.427 6.932 43.100", "Si -0.033 8.325 44.358", "Si 2.729 2.776 44.367", "Si 4.115 6.941 37.823", "Co -1.427 4.157 45.639", "Co 1.348 1.383 45.639", "Co 1.348 6.932 45.639", "Co 4.122 4.157 45.639", "Si -0.037 5.542 46.917", "Si -2.815 5.543 46.927", "Co 4.122 6.932 48.193", "Si -0.040 2.770 49.479", "Si 2.735 8.318 49.486", "Co 4.122 4.157 50.751", "Si 5.509 5.544 52.022", "Si 2.734 5.544 52.022", "Si 2.732 2.773 46.917", "Si -0.038 2.771 46.927", "Co 1.347 9.706 48.196", "Si -2.814 5.545 49.479", "Si 5.508 5.545 49.486", "Co 1.347 6.932 50.751", "Si 2.735 8.318 52.022", "Si -0.041 8.318 52.022", "Si 2.732 8.321 46.917", "Si -0.038 8.320 46.927", "Co 1.347 4.157 48.196", "Si 2.735 5.545 49.479", "Si -0.041 5.545 49.486", "Co 1.347 1.383 50.751", "Si 2.735 2.769 52.022", "Si -0.041 2.770 52.022", "Si 5.511 5.542 46.917", "Si 2.733 5.543 46.927", "Co -1.427 6.932 48.193", "Si -0.040 8.319 49.479", "Si 2.735 2.769 49.486", "Co -1.427 4.157 50.751", "Si -0.040 5.544 52.022", "Si -2.815 5.544 52.022"], "doped": ["Si -1.168 4.295 7.905", "Ge 1.553 7.168 7.865", "Si -0.082 8.240 9.221", "Si -1.411 6.860 10.592", "Ge -2.792 5.506 9.163", "Ge 1.311 9.670 10.565", "Si 5.502 5.513 11.974", "Si -1.379 9.678 13.357", "Ge -2.764 8.304 11.955", "Ge 1.336 1.368 13.348", "Si -0.050 2.744 14.746", "Si 4.166 6.908 16.132", "Ge 2.783 5.525 14.737", "Ge 1.334 4.139 16.128", "Si -0.051 5.523 17.521", "Ge 2.782 8.300 17.518", "Si -1.167 9.845 7.905", "Ge 1.554 1.619 7.866", "Si -0.081 2.692 9.221", "Si 4.138 6.861 10.591", "Ge 2.757 5.507 9.162", "Ge 1.312 4.122 10.565", "Si -0.047 5.513 11.974", "Si -1.379 4.129 13.357", "Ge 2.785 8.304 11.955", "Ge 1.336 6.916 13.348", "Si -0.050 8.293 14.746", "Si -1.382 6.908 16.132", "Ge -2.766 5.525 14.737", "Ge 1.334 9.688 16.128", "Si 5.498 5.524 17.521", "Ge -2.767 8.300 17.518", "H -0.083 5.286 7.696", "H -1.570 3.881 6.536", "H 1.099 6.715 6.479", "H 2.569 8.284 7.610", "H -1.569 9.432 6.536", "H -0.082 10.836 7.696", "H 2.572 2.734 7.611", "H 1.099 1.168 6.479", "Si -1.382 4.138 18.909", "Ge 1.333 6.914 18.908", "Si -0.051 8.302 20.298", "Si -1.383 6.915 21.685", "Ge -2.767 5.527 20.297", "Ge 1.333 9.690 21.687", "Si 5.497 5.530 23.077", "Si -1.383 9.691 24.465", "Ge -2.766 8.303 23.075", "Ge 1.334 1.369 24.465", "Si -0.050 2.759 25.852", "Si 4.165 6.920 27.234", "Ge 2.779 5.529 25.852", "Ge 1.332 4.145 27.248", "Si -0.055 5.537 28.634", "Ge -2.762 2.754 28.630", "Si -1.382 9.687 18.909", "Ge 1.333 1.365 18.908", "Si -0.051 2.752 20.299", "Si 4.166 6.915 21.687", "Ge 2.782 5.527 20.297", "Ge 1.333 4.142 21.687", "Si -0.052 5.530 23.075", "Si -1.383 4.144 24.465", "Ge 2.782 8.304 23.076", "Ge 1.331 6.918 24.465", "Si -0.051 8.307 25.856", "Si -1.384 6.920 27.243", "Ge -2.769 5.531 25.855", "Ge 1.333 9.694 27.248", "Si 5.491 5.540 28.628", "Ge -2.766 8.306 28.636", "Si -1.384 4.145 30.021", "Ge 1.335 6.923 30.021", "Si -0.040 8.326 31.402", "Si -1.387 6.927 32.743", "Ge -2.785 5.522 31.403", "Ge 1.331 9.699 32.835", "Si 5.472 5.567 34.194", "Si 4.158 4.158 35.576", "Ge -2.726 8.280 34.179", "Ge 1.331 1.394 35.576", "Si 0.048 2.884 36.937", "Ge 2.617 5.381 36.927", "Si -3.289 5.065 39.315", "Si 5.365 5.688 39.408", "Co 1.329 6.930 40.460", "Si 2.761 8.291 41.839", "Si -0.059 8.299 41.828", "Co 1.350 4.156 43.047", "Si 2.733 5.540 44.368", "Si -0.032 5.537 44.376", "Si 0.437 8.797 39.277", "Si -2.680 8.178 39.419", "Co -1.429 4.176 40.458", "Si -0.066 5.569 41.852", "Si -2.792 5.564 41.836", "Co 4.124 6.932 43.084", "Si -0.035 2.773 44.366", "Si 2.733 8.321 44.368", "P -1.433 6.945 37.876", "Si -1.384 9.703 30.020", "Ge 1.325 1.375 30.022", "Si -0.047 2.771 31.418", "Si -1.390 1.378 32.782", "Ge 2.770 5.528 31.416", "Ge 1.333 4.150 32.837", "Si -0.088 5.582 34.168", "Si -1.366 4.173 35.572", "Ge -2.743 2.747 34.207", "Ge 1.312 6.928 35.581", "Si 0.003 8.391 36.965", "Ge -2.896 5.416 36.946", "Si 2.262 5.067 39.298", "Si -0.181 5.688 39.415", "Co 1.365 1.376 40.459", "Si -2.786 8.289 41.854", "Si -0.051 2.758 41.810", "Co 1.349 9.705 43.040", "Si -2.821 5.536 44.373", "Si 5.513 5.541 44.368", "Si 0.436 3.245 39.260", "Si 2.870 8.176 39.413", "Co 4.123 4.140 40.460", "Si 5.483 5.568 41.837", "Si 2.749 5.557 41.820", "Co -1.425 6.931 43.108", "Si -0.031 8.326 44.371", "Si 2.729 2.775 44.377", "Si 4.114 6.938 37.826", "Co -1.426 4.155 45.642", "Co 1.346 1.381 45.642", "Co 1.351 6.932 45.642", "Co 4.124 4.159 45.642", "Si -0.038 5.544 46.922", "Si -2.814 5.543 46.924", "Co 4.122 6.932 48.196", "Si -0.040 2.770 49.478", "Si 2.735 8.318 49.488", "Co 4.122 4.157 50.751", "Si 5.509 5.544 52.022", "Si 2.734 5.544 52.022", "Si 2.735 2.771 46.923", "Si -0.040 2.768 46.924", "Co 1.348 9.706 48.196", "Si -2.813 5.545 49.478", "Si 5.508 5.545 49.488", "Co 1.347 6.932 50.751", "Si 2.735 8.318 52.022", "Si -0.041 8.318 52.022", "Si 2.735 8.319 46.922", "Si -0.038 8.319 46.924", "Co 1.348 4.157 48.195", "Si 2.735 5.545 49.479", "Si -0.041 5.545 49.487", "Co 1.347 1.383 50.751", "Si 2.735 2.769 52.022", "Si -0.041 2.770 52.022", "Si 5.509 5.545 46.922", "Si 2.737 5.545 46.924", "Co -1.427 6.932 48.193", "Si -0.040 8.318 49.478", "Si 2.736 2.769 49.487", "Co -1.427 4.157 50.751", "Si -0.040 5.544 52.022", "Si -2.815 5.544 52.022"]}, "notes_on_the_results": {"warnings": ["On some of the other sites r²SCAN's Fermi level reaches a band edge, which limits their shifts."]}, "run_times": ["r²SCAN relaxation in our DFT code, 27 runs (166 atoms): 212 to 1,090 s each on 16 vCPUs (AMD EPYC).", "search of the dopant's sites with the learned potential PET-MAD (166 atoms): 738 s on 16 vCPUs (AMD EPYC).", "r²SCAN single point in our DFT code, 28 runs (2 to 166 atoms): 5 to 562 s each on 16 vCPUs (AMD EPYC).", "HSE06 single point in our DFT code, 10 runs (166 atoms): 206 to 460 s each on 32 vCPUs (AMD EPYC).", "HSE06 single point in our DFT code, 2 runs (2 atoms): 6 to 7 s each on 16 vCPUs (AMD EPYC).", "r²SCAN relaxation in our DFT code, 5 runs (332 atoms): 211 to 509 s each on 32 vCPUs (AMD EPYC).", "r²SCAN single point in our DFT code, 4 runs (332 atoms): 198 to 676 s each on 32 vCPUs (AMD EPYC).", "r²SCAN band edges of a bulk crystal in our DFT code, 2 runs (4 atoms): 8 to 9 s each on 16 vCPUs (AMD EPYC).", "HSE06 band edges of a bulk crystal in our DFT code (4 atoms): 20 s on 16 vCPUs (AMD EPYC)."]}